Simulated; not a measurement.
{"formula": "Pd(BF4)F", "space_group": "P4/n", "property": "magnetic ordering temperature, exchange couplings and magnons", "method": {"name": "r²SCAN fit to collinear orders' energies, with a classical Monte Carlo", "program": "The DFT code and UppASD 6.0.2", "known_error": "On insulators in our tests, it came within a quarter of the measured ordering temperature for 8 of 17, and was mostly too high."}, "notes": ["The couplings are from the energies of collinear orders, with the relaxed crystal held. 14 runs were made, in cells of up to 28 atoms. The k-meshes have 24 to 48 points.", "The magnons are from linear spin-wave theory without anisotropy.", "The Curie–Weiss temperature is much rougher than an ordering temperature, and can have the wrong sign where couplings compete.", "A coupling's neighbours are the number of such pairs that an atom of its first site has, on average.", "With the same couplings, quantum spins S would have mean-field and Curie–Weiss temperatures (S + 1)/S times as large as these classical ones.", "The remaining notes are on the crystal's structure and ground state.", "r²SCAN can choose the wrong magnetic order, or give one to a crystal that really has none."], "caution": "Some of these results are doubtful; see the notes after them.", "values": {"neel_temperature_K": null, "mean_field_temperature_K": 595, "curie_weiss_temperature_K": -594, "model_keeps_the_order": true, "magnon_bandwidth_meV": 154, "fastest_magnon_speed_km_per_s": 96, "slowest_magnon_speed_km_per_s": 14, "mean_spins_with_what_they_induce_μB": {"Pd": 2.0}, "chief_couplings": [{"pair": "Pd–Pd", "distance_Å": 4.14, "neighbours": 2, "spins": "opposed", "J_meV": -75.6}, {"pair": "Pd–Pd", "distance_Å": 4.84, "neighbours": 4, "spins": "half opposed", "J_meV": 0.09}, {"pair": "Pd–Pd", "distance_Å": 6.5, "neighbours": 4, "spins": "opposed", "J_meV": -0.7}]}, "structure": {"origin_choice": 2, "cell": {"a": 6.504, "c": 4.145}, "sites": [["Pd", "2c", 0.25, 0.25, 0.183], ["B", "2a", 0.25, 0.75, 0], ["F", "2c", 0.25, 0.25, 0.6833], ["F", "8g", 0.0876, 0.6827, 0.8041]], "relaxed_in": "r²SCAN", "starting_structure": "a calculated one, made by putting other elements into a structure from the Materials Project or the Crystallography Open Database and relaxing it with the learned potential PET-OMat"}, "ground_state": {"method": "r²SCAN", "program": "dft", "energy_above_hull_meV_per_atom": 0, "magnetic_order": "antiferromagnetic"}, "notes_on_the_results": {"notes": ["They are fitted to E = −Σ J e·e over pairs of unit vectors, so a positive J favours parallel spins. There are 5 couplings, out to 7.7 Å, which take in those of longer bonds. Of the couplings, 2 are too small to tell from none, and taken as none. The fit has no separate term for one bond within that reach. The fit misses the energies by 0.07 meV per spin, where those energies span 150 meV per spin.", "All of one atom's couplings add up to: Pd +154 meV. In such a sum each counts as positive where it favours this order. In the model, parallel spins lie 154 meV per spin above this order, with the structure held.", "In the model this order is stable against every small turn, so no spiral, canting or other order lies lower.", "In a classical Monte Carlo (UppASD) it orders at 108 K, against 595 K in mean field. Its couplings of over a twentieth of the strongest join the spins only into chains. The Monte Carlo's figure then rests on what little holds the order together, and on the shape of the sample that was simulated, so it isn't given as a value. Whether and where the real crystal orders would also depend on quantum fluctuations and on the anisotropy, which is left out.", "The remaining notes are on the crystal's structure and ground state.", "Without a U, the gap in r²SCAN of a compound with moments on an open d shell can be several times too narrow."]}, "run_times": {"this_property": ["r²SCAN single point, 4 runs (28 atoms, spin-polarised): from 7 s (3×3×3 k-mesh) to 12 s (24 k-points) on 16 vCPUs (AMD EPYC), summing to 39 s.", "r²SCAN single point, 10 runs (spin-polarised): from 11 s (14 atoms, 48 k-points) to 22 s (28 atoms, 24 k-points) on 4 vCPUs (AMD EPYC), summing to 2.8 min.", "UppASD, classical Heisenberg Monte Carlo temperature scan with the model's ground state and spin waves (4 spins and 20 couplings per cell, supercells of some thousands of spins): 17 s on 16 vCPUs (AMD EPYC).", "Together these used 26 vCPU-minutes."]}}